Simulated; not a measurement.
{"title": "P in place of Si, by its depth in H-covered Si(001)-2×1, strained by +1.5% in its plane", "sort": "surface segregation", "process": "epitaxy on Si from the vapour, or its doping, pretreatment or contamination", "equation": "P (deep) + Si (shallow) → P (shallow) + Si (deep)", "surface": "H-covered Si(001)-2×1, strained by +1.5% in its plane: rows of dimers, eight to a cell. Each dangling bond bears H.", "series": [{"series": "surface segregation, as the strain changes (dopant: P; crystal: Si; face: (001)-2×1; cover: H)", "what_changes": "the strain", "here": "strained by +1.5% in its plane"}, {"series": "surface segregation, as the dopant changes (crystal: Si; face: (001)-2×1; cover: H; strain: strained by +1.5% in its plane)", "what_changes": "the dopant", "here": "P"}, {"series": "surface segregation, as the cover changes (dopant: P; crystal: Si; face: (001)-2×1; strain: strained by +1.5% in its plane)", "what_changes": "the cover", "here": "H"}], "method": {"slab": "The slab has 14 atomic layers, and was built, before its strain, at the bulk's r²SCAN+rVV10 lattice constants. Its lowest two layers are held, as is the underside's ending of H. The top's reconstruction and cover were chosen, and weren't tested against others. The dopant was relaxed from the lattice's sites. No other form, such as an interstitial, was searched for. For this record DFT relaxed all but the 64 held atoms of the slab's 272 (Si₂₂₃PH₄₈), in a periodic cell of 15.61 by 15.61 Å at 90° (2.44 nm²) that is 32.5 Å high.", "dft": "Plane-wave PAW DFT in our DFT code, with a cutoff of 510 eV (around which the plane waves fade out), the single k-point (0.25, 0.25), Gaussian smearing of 0.02 eV and a dipole correction. Each gas is one molecule in a box, at the same cutoff. Structures were converged on r²SCAN+rVV10's own forces, to 0.03 eV/Å unless a doubt says otherwise, by our optimiser, in which a learned potential only chooses the next point. Each energy is then a single point with a search for lower electronic states, magnetic ones included. The values in HSE06-D3(BJ), rev-vdW-DF2, RPBE and ωB97M-V are such single points on r²SCAN+rVV10's structures, and not those methods' own minima or saddles. RPBE has no dispersion term, so can put a state that dispersion binds, as it does a large adsorbed molecule, far too high.", "search": "Each slab was relaxed by DFT from the built lattice, with no search for rebuilt forms, so a lower form may exist."}, "known_errors": ["This sort of step missed our check against measurements. Against 6 measured segregation enthalpies on Si(001) and Ge(001), r²SCAN+rVV10 was off by 0.29 eV on average (53% of their mean size), and too low in 4. On the same structures the error was 0.30 eV (53%) in HSE06-D3(BJ), 0.26 eV (47%) in rev-vdW-DF2, 0.28 eV (51%) in RPBE. Of 9 differences over 0.3 eV between those cases, r²SCAN+rVV10 had the right sign in 8, and was off by 0.39 eV (72%) on average. The references are all one laboratory's, from growth that may not have reached equilibrium, and no compound was checked.", "On our structures, mostly of non-metals, VASP's single points repeated 133 of r²SCAN+rVV10's barriers to 0.008 eV on average (1% of their mean size), and 159 reaction energies to 0.012 eV (1%). A finer k-mesh moved such values by under 0.01 eV on average (under 1%), and by 0.17 eV at most.", "Segregation energies can depend more on the k-mesh than that average, where the dopant gives a carrier. A dopant can also give its carrier to the surface's own states, and its energy then needn't have levelled off by the deep reference's layer.", "Energies are electronic ones, extrapolated to no smearing, with no zero-point, thermal or entropy terms and no spin–orbit coupling. They hold for this slab and coverage, and the slab's size wasn't varied for this case."], "values": [{"quantity": "segregation energy to the top atomic layer", "definition": "The neutral slab's energy with the P atom there, less that with it in the ninth atomic layer, so it's negative where the shallower site is favoured. There is one P atom to 244 Å² of the face, so neither state is the dilute bulk's. In a covered site the P atom starts bonded to that site's H.", "eV": {"r²SCAN+rVV10": 0.03, "HSE06-D3(BJ)": 0.0, "rev-vdW-DF2": 0.06, "RPBE": 0.0}, "agreement": "The slab's 3 methods with dispersion span 0.06 eV."}, {"quantity": "segregation energy to the second atomic layer", "definition": "As for the value before, at this site.", "eV": {"r²SCAN+rVV10": -0.1, "HSE06-D3(BJ)": -0.11, "rev-vdW-DF2": -0.09, "RPBE": -0.12}, "agreement": "The slab's 3 methods with dispersion agree on the sign, and span 0.02 eV. RPBE, without dispersion, has the same sign as r²SCAN+rVV10."}, {"quantity": "segregation energy to the third atomic layer (between the dimer rows)", "definition": "As for the value before, at this site.", "eV": {"r²SCAN+rVV10": 0.24, "HSE06-D3(BJ)": 0.27, "rev-vdW-DF2": 0.21, "RPBE": 0.19}, "agreement": "The slab's 3 methods with dispersion agree on the sign, and span 0.06 eV, or 25% of r²SCAN+rVV10's value. RPBE, without dispersion, has the same sign as r²SCAN+rVV10."}, {"quantity": "segregation energy to the third atomic layer (under a dimer row)", "definition": "As for the value before, at this site.", "eV": {"r²SCAN+rVV10": -0.25, "HSE06-D3(BJ)": -0.28, "rev-vdW-DF2": -0.23, "RPBE": -0.25}, "agreement": "The slab's 3 methods with dispersion agree on the sign, and span 0.05 eV, or 20% of r²SCAN+rVV10's value. RPBE, without dispersion, has the same sign as r²SCAN+rVV10."}, {"quantity": "segregation energy to the fourth atomic layer (between the dimer rows)", "definition": "As for the value before, at this site.", "eV": {"r²SCAN+rVV10": 0.14, "HSE06-D3(BJ)": 0.15, "rev-vdW-DF2": 0.13, "RPBE": 0.14}, "agreement": "The slab's 3 methods with dispersion agree on the sign, and span 0.02 eV, or 14% of r²SCAN+rVV10's value. RPBE, without dispersion, has the same sign as r²SCAN+rVV10."}, {"quantity": "segregation energy to the fourth atomic layer (under a dimer row)", "definition": "As for the value before, at this site.", "eV": {"r²SCAN+rVV10": -0.17, "HSE06-D3(BJ)": -0.19, "rev-vdW-DF2": -0.14, "RPBE": -0.15}, "agreement": "The slab's 3 methods with dispersion agree on the sign, and span 0.05 eV, or 29% of r²SCAN+rVV10's value. RPBE, without dispersion, has the same sign as r²SCAN+rVV10."}, {"quantity": "segregation energy to the sixth atomic layer", "definition": "As for the value before, at this site.", "eV": {"r²SCAN+rVV10": -0.02, "HSE06-D3(BJ)": -0.02, "rev-vdW-DF2": -0.02, "RPBE": -0.01}, "agreement": "The slab's 3 methods with dispersion agree on the sign, and span 0.00 eV."}, {"quantity": "segregation energy to the top atomic layer, with that site's H gone to the gas as ½ H₂", "definition": "The energy of the slab with a bare P atom in its top layer and of half a H₂ molecule, less that of the wholly covered slab with the P atom in the ninth atomic layer.", "eV": {"r²SCAN+rVV10": -0.63, "HSE06-D3(BJ)": -0.6, "rev-vdW-DF2": -0.65, "RPBE": -0.88}, "agreement": "The slab's 3 methods with dispersion agree on the sign, and span 0.05 eV, or 8% of r²SCAN+rVV10's value. RPBE, without dispersion, has the same sign as r²SCAN+rVV10."}], "notes": ["HSE06-D3(BJ)'s values are less sure, since the program warned of the state “P in the top atomic layer”, the state “P in the second atomic layer”, the state “P in the third atomic layer (between the dimer rows)”, the state “P in the third atomic layer (under a dimer row)”, the state “P in the fourth atomic layer (between the dimer rows)”, the state “P in the fourth atomic layer (under a dimer row)”, the state “P in the sixth atomic layer” and the state “P in the ninth atomic layer” (gap may close)."], "states": {"about": "All of these are r²SCAN+rVV10's, unless a key names another method. An atom's number is its place in the cell, and a bonded neighbour is any atom within about 1.3 times the sum of the covalent radii, which at a saddle can be a mere contact. Bader's charges are left out where their basins were doubtful, and on a slab with covalent bonds between like atoms, where their signs can mislead. Löwdin's are on another scale, and are too positive by the electrons that their orbitals miss, as their mean shows. Atoms' moments are Hirshfeld's. A slab's gap and edges are those of the whole thin slab at its k-points, surface states and underside included, so they aren't the material's own. Those points omit Γ, so they can overstate even the slab's gap, and serve only to compare states. Where a molecule has no bound empty level, its LUMO is a state of its box. The dipole is the whole cell's, and is positive where its positive end is on top.", "each": [{"state": "P in the top atomic layer", "formula": "Si₂₂₃PH₄₈", "forms_relaxed_by_dft": 1, "bonded_neighbours_Å": {"P11": "H271 1.42, Si23 2.33, Si27 2.34, Si12 2.35"}, "loewdin_charges_e": {"P11": 0.13, "mean of all atoms": 0.04}, "moments_muB": {"cell": 1.0}, "gap_eV": {"r²SCAN+rVV10": 0.1, "HSE06-D3(BJ)": 0.23}, "band_edges_from_the_vacuum_eV": {"HSE06-D3(BJ)": {"highest_filled": -3.65, "lowest_empty": -3.42}}, "dipole_e_Å": 0.43, "positions_Å": "P11 8.57 7.80 24.00; Si12 10.92 7.80 24.16; Si23 7.95 5.79 22.99; Si27 7.95 9.81 23.00; H271 8.11 7.80 25.34"}, {"state": "P in the second atomic layer", "formula": "Si₂₂₃PH₄₈", "forms_relaxed_by_dft": 1, "bonded_neighbours_Å": {"P23": "Si39 2.31, Si7 2.33, Si11 2.33, Si38 2.40"}, "loewdin_charges_e": {"P23": 0.0, "mean of all atoms": 0.04}, "moments_muB": {"cell": 0.99}, "gap_eV": {"r²SCAN+rVV10": 0.08, "HSE06-D3(BJ)": 0.19}, "band_edges_from_the_vacuum_eV": {"HSE06-D3(BJ)": {"highest_filled": -3.68, "lowest_empty": -3.49}}, "dipole_e_Å": 0.34, "positions_Å": "Si7 8.53 3.93 24.14; Si11 8.53 7.77 24.14; P23 7.97 5.85 22.94; Si38 5.86 5.85 21.81; Si39 9.79 5.85 21.51"}, {"state": "P in the third atomic layer (between the dimer rows)", "formula": "Si₂₂₃PH₄₈", "forms_relaxed_by_dft": 1, "bonded_neighbours_Å": {"P38": "Si54 2.39, Si58 2.39, Si22 2.39, Si23 2.39"}, "loewdin_charges_e": {"P38": 0.01, "mean of all atoms": 0.04}, "moments_muB": {"cell": 0.92}, "gap_eV": {"r²SCAN+rVV10": 0.05, "HSE06-D3(BJ)": 0.14}, "band_edges_from_the_vacuum_eV": {"HSE06-D3(BJ)": {"highest_filled": -3.65, "lowest_empty": -3.51}}, "dipole_e_Å": 0.33, "positions_Å": "Si22 3.78 5.85 23.00; Si23 7.93 5.85 23.00; P38 5.85 5.85 21.82; Si54 5.85 3.89 20.46; Si58 5.85 7.82 20.46"}, {"state": "P in the third atomic layer (under a dimer row)", "formula": "Si₂₂₃PH₄₈", "forms_relaxed_by_dft": 1, "bonded_neighbours_Å": {"P39": "Si55 2.32, Si59 2.32, Si24 2.32, Si23 2.32"}, "loewdin_charges_e": {"P39": 0.03, "mean of all atoms": 0.04}, "moments_muB": {"cell": 1.0}, "gap_eV": {"r²SCAN+rVV10": 0.09, "HSE06-D3(BJ)": 0.21}, "band_edges_from_the_vacuum_eV": {"HSE06-D3(BJ)": {"highest_filled": -3.75, "lowest_empty": -3.54}}, "dipole_e_Å": 0.28, "positions_Å": "Si23 7.96 5.85 22.99; Si24 11.55 5.85 22.99; P39 9.75 5.85 21.51; Si55 9.75 3.89 20.27; Si59 9.75 7.82 20.27"}, {"state": "P in the fourth atomic layer (between the dimer rows)", "formula": "Si₂₂₃PH₄₈", "forms_relaxed_by_dft": 1, "bonded_neighbours_Å": {"P58": "Si74 2.37, Si75 2.37, Si42 2.38, Si38 2.38"}, "loewdin_charges_e": {"P58": 0.02, "mean of all atoms": 0.04}, "moments_muB": {"cell": 0.72}, "gap_eV": {"r²SCAN+rVV10": 0.03, "HSE06-D3(BJ)": 0.12}, "band_edges_from_the_vacuum_eV": {"HSE06-D3(BJ)": {"highest_filled": -3.64, "lowest_empty": -3.52}}, "dipole_e_Å": 0.3, "positions_Å": "Si38 5.85 5.86 21.82; Si42 5.85 9.74 21.82; P58 5.85 7.80 20.45; Si74 3.95 7.80 19.03; Si75 7.75 7.80 19.03"}, {"state": "P in the fourth atomic layer (under a dimer row)", "formula": "Si₂₂₃PH₄₈", "forms_relaxed_by_dft": 1, "bonded_neighbours_Å": {"P59": "Si43 2.32, Si39 2.32, Si75 2.34, Si76 2.34"}, "loewdin_charges_e": {"P59": 0.03, "mean of all atoms": 0.04}, "moments_muB": {"cell": 0.96}, "gap_eV": {"r²SCAN+rVV10": 0.06, "HSE06-D3(BJ)": 0.15}, "band_edges_from_the_vacuum_eV": {"HSE06-D3(BJ)": {"highest_filled": -3.7, "lowest_empty": -3.55}}, "dipole_e_Å": 0.25, "positions_Å": "Si39 9.75 5.86 21.53; Si43 9.75 9.75 21.53; P59 9.75 7.80 20.26; Si75 7.76 7.80 19.04; Si76 11.74 7.80 19.04"}, {"state": "P in the sixth atomic layer", "formula": "Si₂₂₃PH₄₈", "forms_relaxed_by_dft": 1, "bonded_neighbours_Å": {"P87": "Si102 2.34, Si75 2.35, Si71 2.35, Si103 2.37"}, "loewdin_charges_e": {"P87": 0.02, "mean of all atoms": 0.04}, "moments_muB": {"cell": 0.88}, "gap_eV": {"r²SCAN+rVV10": 0.04, "HSE06-D3(BJ)": 0.13}, "band_edges_from_the_vacuum_eV": {"HSE06-D3(BJ)": {"highest_filled": -3.7, "lowest_empty": -3.57}}, "dipole_e_Å": 0.2, "positions_Å": "Si71 7.76 3.92 19.02; Si75 7.76 7.79 19.02; P87 7.76 5.85 17.68; Si102 5.85 5.85 16.33; Si103 9.76 5.85 16.39"}, {"state": "P in the ninth atomic layer", "formula": "Si₂₂₃PH₄₈", "forms_relaxed_by_dft": 1, "bonded_neighbours_Å": {"P139": "Si122 2.35, Si151 2.36, Si155 2.36, Si123 2.37"}, "loewdin_charges_e": {"P139": 0.01, "mean of all atoms": 0.04}, "moments_muB": {"cell": 0.91}, "gap_eV": {"r²SCAN+rVV10": 0.04, "HSE06-D3(BJ)": 0.13}, "band_edges_from_the_vacuum_eV": {"HSE06-D3(BJ)": {"highest_filled": -3.72, "lowest_empty": -3.59}}, "dipole_e_Å": 0.07, "positions_Å": "Si122 5.85 7.80 14.96; Si123 9.76 7.80 15.01; P139 7.81 7.80 13.66; Si151 7.81 5.86 12.32; Si155 7.81 9.75 12.32"}, {"state": "P in the top atomic layer, without that site's H", "formula": "Si₂₂₃PH₄₇", "forms_relaxed_by_dft": 1, "bonded_neighbours_Å": {"P11": "Si23 2.32, Si27 2.32, Si12 2.34"}, "loewdin_charges_e": {"P11": -0.2, "mean of all atoms": 0.04}, "gap_eV": {"r²SCAN+rVV10": 1.27, "HSE06-D3(BJ)": 1.7}, "band_edges_from_the_vacuum_eV": {"r²SCAN+rVV10": {"highest_filled": -5.06, "lowest_empty": -3.79}, "HSE06-D3(BJ)": {"highest_filled": -5.28, "lowest_empty": -3.58}}, "dipole_e_Å": 0.1, "positions_Å": "P11 8.47 7.80 24.34; Si12 10.81 7.80 24.22; Si23 7.97 5.94 23.06; Si27 7.97 9.67 23.06"}, {"state": "H₂ in the gas", "formula": "H₂", "bonded_neighbours_Å": {"H1": "H2 0.74"}, "loewdin_charges_e": {"H1": 0.04, "mean of all atoms": 0.04}, "homo_lumo_gap_eV": {"r²SCAN+rVV10": 10.91, "HSE06-D3(BJ)": 11.48}}]}, "run_times": ["a run of our DFT code that needed more memory, 9 runs (271 to 272 atoms): 397 to 3,014 s each on 16 vCPUs (AMD EPYC, Intel Xeon).", "r²SCAN+rVV10 relaxation in our DFT code, with the learned potential PET-MAD choosing the steps, 7 runs (272 atoms): 230 to 927 s each on 32 vCPUs (AMD EPYC, Intel Xeon).", "r²SCAN+rVV10 single point in our DFT code, with a search for lower electronic states, 9 runs (271 to 272 atoms): 286 to 889 s each on 16 vCPUs (AMD EPYC, AMD EPYC 9755, Intel Xeon, Intel Xeon 6975P-C, Intel Xeon Platinum 8488C).", "r²SCAN+rVV10 relaxation in our DFT code, with the learned potential PET-MAD choosing the steps, 2 runs (271 to 272 atoms): 462 to 468 s each on 16 vCPUs (AMD EPYC, Intel Xeon).", "r²SCAN+rVV10 relaxation of a molecule in our DFT code, with the learned potential PET-MAD choosing the steps (2 atoms): 15 s on 8 vCPUs (AMD EPYC).", "r²SCAN+rVV10 single point of a molecule in our DFT code, with a search for lower electronic states (2 atoms): 18 s on 8 vCPUs (AMD EPYC).", "rev-vdW-DF2 single point in our DFT code, with a search for lower electronic states, 9 runs (271 to 272 atoms): 322 to 983 s each on 16 vCPUs (AMD EPYC, Intel Xeon).", "RPBE single point in our DFT code, with a search for lower electronic states, 9 runs (271 to 272 atoms): 165 to 860 s each on 16 vCPUs (AMD EPYC, AMD EPYC 9755, Intel Xeon).", "HSE06-D3(BJ) single point in our DFT code, with a search for lower electronic states, 9 runs (271 to 272 atoms): 904 to 2,677 s each on 32 vCPUs (AMD EPYC, AMD EPYC 9755, Intel Xeon).", "ωB97M-V single point in our DFT code, with a search for lower electronic states (271 atoms): 7,322 s on 32 vCPUs (AMD EPYC 9755).", "rev-vdW-DF2 single point of a molecule in our DFT code, with a search for lower electronic states (2 atoms): 9 s on 8 vCPUs (AMD EPYC).", "RPBE single point of a molecule in our DFT code, with a search for lower electronic states (2 atoms): 6 s on 8 vCPUs (AMD EPYC).", "HSE06-D3(BJ) single point of a molecule in our DFT code, with a search for lower electronic states (2 atoms): 9 s on 8 vCPUs (AMD EPYC).", "ωB97M-V single point of a molecule in our DFT code, with a search for lower electronic states (2 atoms): 22 s on 8 vCPUs (AMD EPYC)."]}